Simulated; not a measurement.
{"formula": "CsKTiS3", "space_group": "C2/c", "property": "band gap", "method": {"name": "HSE06, without phonons or spin–orbit coupling, but for the values that name the coupling", "program": "dft", "known_error": "In our tests on 150 semiconductors to which it gave 1 to 4 eV, HSE06 missed the measured gap by 0.3 eV on average, and was up to about 1 eV too narrow in ionic ones."}, "notes": ["Coordinates of k are in the reciprocal axes of the conventional cell."], "values": {"band_gap_eV": 2.37, "gap_type": "direct", "valence_top_at": "zone-boundary point k = (0, 1, 0)", "conduction_bottom_at": "zone-boundary point k = (0, 1, 0)", "least_direct_gap_eV": 2.37, "band_gap_with_spin_orbit_eV": 2.36}, "structure": {"cell": {"a": 7.304, "b": 14.487, "c": 6.673, "beta": 103.26}, "sites": [["Cs", "4e", 0, 0.2567, 0.25], ["K", "4e", 0, 0.5919, 0.25], ["Ti", "4e", 0, 0.9554, 0.25], ["S", "4e", 0, 0.8013, 0.25], ["S", "8f", 0.2096, 0.0392, 0.5012]], "relaxed_in": "r²SCAN+rVV10", "starting_structure": "a calculated one from the Alexandria database"}, "ground_state": {"method": "r²SCAN+rVV10", "program": "dft", "energy_above_hull_meV_per_atom": 32, "band_gap_eV": 1.61, "magnetic_order": "none"}, "notes_on_the_results": {"notes": ["The gap with spin–orbit coupling is HSE06's, less the 0.01 eV that the coupling takes from the gap in r²SCAN on this structure."]}, "run_times": {"this_property": ["HSE06 single point with band energies (12 atoms, 32 k-points, bands at 2 k-points): 22 s on 16 vCPUs (Intel Xeon).", "r²SCAN single point, 2 runs (12 atoms): 13 s (32 k-points) and 30 s (120 k-points) on 4 vCPUs (Intel Xeon).", "r²SCAN single point with band energies (12 atoms, 32 k-points, bands at 72 k-points): 9 s on 16 vCPUs (Intel Xeon).", "r²SCAN single point with band energies (12 atoms, 32 k-points, bands at 5 k-points): 12 s on 4 vCPUs (Intel Xeon).", "r²SCAN+SOC single point with band energies (12 atoms, 32 k-points, with a search for the band edges over many further k-points): 20 s on 16 vCPUs (Intel Xeon).", "Together these used 17 vCPU-minutes.", "Of these, the runs added for a study of the band edges with spin–orbit coupling (methods run: r²SCAN, r²SCAN+SOC) used 11 vCPU-minutes.", "A calculation may also rest on runs that weren't added for it."]}}